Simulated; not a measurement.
{"step": "As–H → H in one of that atom's back bonds", "site": "a dangling bond on As, backed by two Ga and one As", "place": "1.6 Å into the GaAs from interface 2, the lower As-terminated (001) face of GaAs under Al₂O₃", "stack": "Al₂O₃ on As-terminated GaAs(001)", "series": ["the step X–H → H in one of that atom's back bonds (X is the site's own atom), at the dangling bonds in a stack of Al₂O₃ on As-terminated GaAs(001)"], "model": "The clean cell has 242 atoms and is 11.3 × 11.3 Å in the plane. It repeats 19 Å of GaAs and 12 Å of amorphous Al₂O₃, with no vacuum. The cell is a periodic stack of 19 Å of GaAs(001), at its own r²SCAN lattice in the plane, and 12 Å of amorphous Al₂O₃, of about 3.1 g/cm³. The channel's two faces have 12 As–Al and 4 As–H bonds, and 4 As–As between their own atoms. The film has just enough oxygen to close every shell. The learned potentials NEP89 and PET-MAD melted the film and cooled it over about 110 ps, with restraints that kept the faces' chosen bonds, the layers and a small dipole, and kept it from crystallising. It was chosen from several such quenches for a clean gap and a weak field in the channel, in r²SCAN. r²SCAN made and undid 24 defects in it, to let it settle, and relaxed its atoms and its period. A real interface has many local structures, and this is only one model. Its faces' As was allowed to bond to the film's metal but not to O, which sets a large dipole. Eight As atoms there are threefold. In HSE06 the film's bands, and probably its defects' levels with them, lie 1.0 eV lower against the channel than on a cation-terminated (001) face, and the barrier for electrons is 0.4 eV in place of 1.4. Measured barriers are nearer the latter.", "method": "Plane-wave PAW DFT in our DFT code, with waves that fade out about a cutoff of 510 eV and end at 561, the one k-point (¼, ¼, ¼) and 0.01 eV of Gaussian smearing. A model of springs sketched routes for this step, with its possible partners and the sides from which they meet. A learned potential followed those, and proposed 3 routes. The meta-GGA r²SCAN took a single point at each one's top, and relaxed the ends of each, with all atoms free in a fixed lattice. It ran a climbing-image nudged elastic band of five inner images on 2 of them, and the one with about the lowest top is given, with a preference for the named bonds and for low ends. The screened hybrid HSE06 then relaxed that route's ends and band again. The values in the double range-separated hybrid HISS are single points on HSE06's structures. The values in the GGA RPBE are single points on r²SCAN's structures. The periodic images of each stage's fitted dipole are removed by this study's own model of layered dielectrics. Every functional's start, top and end were solved with a search for lower electronic states. This is one step at one site of one model, and another mechanism can be lower. The energies have no vibrations, tunnelling or temperature.", "known_errors": "Against 10 measured activation energies of H₂'s reaction with dangling bonds and of the H's loss, with zero-point terms, HSE06 was 0.35 eV off on average (16% of their size). That missed our marks, but beat predicting no change between like cases. The others' mean misses were: HISS 0.36 eV (17%), r²SCAN 0.39 eV (18%). At the Si and Ge of a channel, its barriers counted from H₂ in the gas were on average 0.33 eV too low (21%), and its energies to free an H atom 0.48 eV too high (18%). Some of the measured barriers count from H₂ dissolved in the oxide, which could move that first error by 0.1 eV (6%) either way. Those are all in Si, SiGe, SiC or SiO₂, and no other material's, passivant's or step's energy was checked. In 162 cases drawn at random, a wider search from another seed found a top over 0.1 eV lower in r²SCAN for 11, by up to 1.05 eV (65% of its barrier). In 124 cases, VASP's r²SCAN barrier on the same structures differed by 0.01 eV on average (0.9%).", "notes": ["In HSE06 and r²SCAN H243 ends on As4 alone, and not midway in a bond.", "In r²SCAN another route's start, with the reactants placed otherwise, lies 0.30 eV under this one's, so the barrier from there is that much higher."], "conventions": "The reaction energy is the end's less the start's. Each is this route's own local minimum, with the reactants or the products side by side, and their lowest form can lie well under it. Atoms keep their numbers in the clean stack, but for added ones and the site's own H, which follow those, and z runs across the layers. Each near atom is given in one periodic image, so a bond may cross the cell's edge. An IAO charge is an atom's charge in our DFT code's intrinsic atomic orbitals.", "bonds_in_HSE06": {"broken": ["As5–H243"], "formed": ["As4–H243"]}, "barrier_eV": {"HSE06": 0.6, "HISS": 0.77, "r²SCAN": 0.49, "RPBE": 0.36}, "reverse_barrier_eV": {"HSE06": 1.22, "HISS": 1.39, "r²SCAN": 1.1, "RPBE": 0.99}, "reaction_energy_eV": {"HSE06": -0.62, "HISS": -0.62, "r²SCAN": -0.62, "RPBE": -0.62}, "eV over the neutral passivated site alone": {"start": {"HSE06": 0.29, "HISS": 0.27, "r²SCAN": 0.29, "RPBE": 0.3}, "top": {"HSE06": 0.89, "HISS": 1.04, "r²SCAN": 0.78, "RPBE": 0.66}, "end": {"HSE06": -0.33, "HISS": -0.34, "r²SCAN": -0.32, "RPBE": -0.32}}, "agreement_of_the_functionals": {"spread_of_the_barrier": "0.41 eV, or 68% of HSE06's barrier", "all_give_the_reaction_energy_one_sign": true}, "paths": {"HSE06": {"distance_along_it_angstrom": [0.0, 0.78, 1.65, 2.26, 2.74, 3.41, 3.91], "uncorrected_energy_eV": [0.0, 0.15, 0.6, 0.03, -0.39, -0.61, -0.63], "lengths_angstrom": {"As4–As5": [3.87, 3.69, 3.54, 3.68, 3.95, 4.19, 4.21], "As4–H243": [3.6, 2.96, 2.1, 1.59, 1.53, 1.51, 1.51], "As5–H243": [1.51, 1.53, 1.69, 2.14, 2.42, 2.77, 2.82]}}, "r²SCAN": {"distance_along_it_angstrom": [0.0, 0.5, 1.06, 1.61, 2.37, 3.17, 3.83], "uncorrected_energy_eV": [0.0, 0.06, 0.29, 0.48, -0.15, -0.58, -0.62], "lengths_angstrom": {"As4–As5": [3.87, 3.77, 3.64, 3.56, 3.77, 4.16, 4.21], "As4–H243": [3.57, 3.19, 2.69, 2.15, 1.57, 1.51, 1.51], "As5–H243": [1.51, 1.52, 1.55, 1.66, 2.22, 2.7, 2.82]}}}, "hydrogen's_vibrations_in_r²SCAN": {"moving_atoms_with_all_others_held": ["H243"], "harmonic_modes_per_cm": {"start": [509, 517, 2196], "top": ["600i", 624, 1400], "end": [605, 630, 2164]}, "zero_point_energy_to_add_eV": {"barrier": {"H": -0.074, "D": -0.053}, "reverse_barrier": {"H": -0.085, "D": -0.06}, "reaction_energy": {"H": 0.011, "D": 0.008}}}, "rates": {"about": "Estimates as (kT/h) exp(−barrier/kT), with any zero-point term above, and with no entropy or tunnelling. They are for atoms that already lie as at that end, so the supply of a reactant isn't in them. A barrier under 0.15 eV has none, nor has a path with no top between its ends, or an end that is held or that lies over a dip. The isotope ratio is from the harmonic partition functions of the modes above. An error of 0.1 eV is a factor of 18 at 125 °C, and of 6 at 400 °C.", "forward at 125 °C": {"log10_per_second": {"HSE06": 6.3, "HISS": 4.1, "r²SCAN": 7.7, "RPBE": 9.3}, "spread_in_decades": 5.2, "rate_over_that_with_D_for_every_moving_H": 2.2}, "forward at 400 °C": {"log10_per_second": {"HSE06": 9.2, "HISS": 7.9, "r²SCAN": 10.0, "RPBE": 11.0}, "spread_in_decades": 3.1, "rate_over_that_with_D_for_every_moving_H": 1.7}, "reverse at 125 °C": {"log10_per_second": {"HSE06": -1.4, "HISS": -3.6, "r²SCAN": 0.1, "RPBE": 1.5}, "spread_in_decades": 5.1, "rate_over_that_with_D_for_every_moving_H": 2.3}, "reverse at 400 °C": {"log10_per_second": {"HSE06": 4.6, "HISS": 3.4, "r²SCAN": 5.5, "RPBE": 6.4}, "spread_in_decades": 3.0, "rate_over_that_with_D_for_every_moving_H": 1.8}}, "electrons_in_HSE06": {"gap of GaAs, eV": 1.25, "start": {"iao_charges": {"H243": -0.04, "As5": 0.15, "As4": -0.39}}, "top": {"iao_charges": {"H243": 0.02, "As5": -0.01, "As4": -0.28}, "localised orbitals over the valence edge of GaAs": [{"eV": 1.04, "spin": "both", "filling": 0.0, "largest_shares": {"As6": 0.16, "As5": 0.14, "As4": 0.08, "H243": 0.06}}]}, "end": {"iao_charges": {"H243": 0.01, "As5": -0.12, "As4": -0.1}}}, "ends_in_HSE06": {"start": [{"atom": "H243", "bonds_angstrom": {"As5": 1.505}}, {"atom": "As5", "bonds_angstrom": {"H243": 1.505, "Ga14": 2.527, "As6": 2.529, "Ga13": 2.568}, "bond_angles_degrees": [100.8, 103.8, 109.9, 111.0, 114.8, 115.1]}, {"atom": "As4", "bonds_angstrom": {"Al224": 2.355, "Ga15": 2.424, "Ga10": 2.434}, "bond_angles_degrees": [105.4, 108.3, 112.8]}], "end": [{"atom": "H243", "bonds_angstrom": {"As4": 1.51}}, {"atom": "As5", "bonds_angstrom": {"Ga14": 2.499, "Ga13": 2.55, "As6": 2.582}, "bond_angles_degrees": [102.3, 104.2, 105.0]}, {"atom": "As4", "bonds_angstrom": {"H243": 1.51, "Al224": 2.389, "Ga15": 2.461, "Ga10": 2.478}, "bond_angles_degrees": [96.3, 96.7, 99.0, 114.5, 119.3, 121.4]}]}, "near_atoms_in_HSE06_angstrom": {"start": {"H243": [0.99, 0.91, -0.61], "As5": [1.21, 1.46, 0.77], "As4": [-1.52, -1.29, 0.74], "O235": [-1.25, -0.26, -2.39], "Al179": [0.54, 0.07, -2.76], "O198": [0.77, -1.8, -2.17], "Al224": [-1.72, -1.77, -1.55], "Ga14": [2.16, -0.5, 2.06], "Ga13": [-0.96, 2.44, 1.73], "O130": [-0.17, 1.93, -2.43], "Al211": [2.44, -1.61, -1.44], "O240": [2.42, 0.0, -2.31], "Al209": [-1.94, 1.38, -2.64], "Ga15": [-0.7, -3.33, 1.76], "As23": [0.67, -1.98, 3.31], "As18": [-2.29, 0.89, 3.17], "Ga10": [-3.64, -0.71, 1.78], "As6": [3.04, 3.15, 0.32], "O227": [-1.57, -3.53, -2.09], "O116": [-3.5, -1.9, -2.03], "Al153": [0.44, 3.56, -2.68], "Ga29": [-0.84, -0.54, 4.6], "As21": [0.54, 3.75, 3.2]}, "top, those over 0.1 Å from the start": {"H243": [0.0, 0.0, 0.0], "As5": [1.02, 1.19, 0.63], "As6": [2.99, 3.05, 0.21]}, "end, those over 0.1 Å from the start": {"H243": [-0.85, -0.63, 1.08], "As5": [1.13, 1.22, 0.31], "As4": [-1.84, -1.73, 0.77], "O235": [-1.23, -0.13, -2.21], "Al179": [0.57, 0.25, -2.56], "O198": [0.75, -1.74, -2.08], "Al224": [-1.65, -1.74, -1.62], "Ga14": [2.08, -0.43, 1.93], "Ga13": [-0.79, 2.31, 1.58], "O130": [-0.2, 2.07, -2.42], "Al209": [-1.95, 1.47, -2.59], "Ga15": [-0.61, -3.55, 1.89], "Ga10": [-3.77, -0.68, 1.91], "As6": [2.98, 3.01, 0.21], "Al153": [0.44, 3.66, -2.68], "As21": [0.55, 3.65, 3.15]}}, "other_routes_in_r²SCAN": ["Both its ends relaxed to the same bonds.", "Its top lies 0.12 eV over the given one's."], "run_times": ["r²SCAN relaxation in our DFT code (242 atoms): 146 s on 16 vCPUs (AMD EPYC).", "r²SCAN single point with a search for lower states in our DFT code, 4 runs (242 atoms): 100 to 177 s each on 32 vCPUs (AMD EPYC).", "sketches of the reaction's routes from a model of springs: 5 s on 2 vCPUs (AMD EPYC).", "searches for saddles and their ends with a learned potential, and not DFT (242 atoms): 18 s on one shared H100.", "r²SCAN single point in our DFT code, 3 runs (242 atoms): 79 to 110 s each on 16 vCPUs (AMD EPYC).", "r²SCAN relaxation of a reaction's end in our DFT code, 6 runs (242 atoms): 147 to 406 s each on 16 vCPUs (AMD EPYC, Intel Xeon).", "r²SCAN elastic band in our DFT code, 2 runs (242 atoms): 648 to 884 s each on 32 vCPUs (AMD EPYC 9755).", "HSE06 relaxation in our DFT code (242 atoms): 32 s on one H200.", "HSE06 single point with a search for lower states in our DFT code (242 atoms): 48 s on one H200.", "HSE06 relaxation of a reaction's end in our DFT code, 2 runs (242 atoms): 197 to 300 s each on 32 vCPUs (AMD EPYC, Intel Xeon).", "HSE06 elastic band in our DFT code (242 atoms): 97 s on one H100.", "HSE06 single point with a search for lower states in our DFT code, 3 runs (242 atoms): 969 to 2,381 s each on 32 vCPUs (AMD EPYC, Intel Xeon).", "HISS single point with a search for lower states in our DFT code, 3 runs (242 atoms): 959 to 1,946 s each on 32 vCPUs (AMD EPYC, Intel Xeon).", "HISS single point with a search for lower states in our DFT code (242 atoms): 74 s on one H200.", "RPBE single point with a search for lower states in our DFT code, 4 runs (242 atoms): 97 to 231 s each on 32 vCPUs (AMD EPYC, Intel Xeon).", "r²SCAN displacements of hydrogen in our DFT code, 3 runs (242 atoms): 233 to 430 s each on 16 vCPUs (AMD EPYC, Intel Xeon)."]}